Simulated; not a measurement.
{"formula": "TlNiRhCl6", "space_group": "P312", "property": "refractive index and optical absorption", "method": {"name": "r²SCAN+U+rVV10 by independent particles, moved to HSE06's gap, without excitons, local fields, phonons or spin–orbit coupling", "program": "dft", "known_error": "We have no test on magnets, and in our tests on 54 other crystals with direct gaps over 1.2 eV, it missed the refractive index measured below the gap by 3% on average."}, "notes": ["In a magnet one shift for all transitions is crude, and those within an ion's own shell, which colour many such crystals, are missing. If p, d or f levels of Tl form a band edge, spin–orbit coupling mixes them, which can brighten a weak or forbidden transition, though not one that parity forbids.", "Spin–orbit coupling, which is left out, narrows the band gap by an estimated 0.09 eV, and may move the onsets by as much.", "The onsets share the error of HSE06's gap. In our tests on 44 magnetic insulators of 3d metals, HSE06 missed the measured gap, mostly an edge of absorption, by 0.7 eV on average, and was usually too wide.", "The remaining notes are on the crystal's structure and ground state.", "In our tests on five chlorides and bromides, the gap in r²SCAN with a U was up to 1.5 eV too narrow.", "r²SCAN+U+rVV10 can choose the wrong magnetic order, or give one to a crystal that really has none."], "caution": "The crystal's structure or ground state is in some doubt; see the notes after the results.", "values": {"refractive_index_at_long_wavelengths": 2.02, "electronic_permittivity": 4.09, "refractive_index_at_589_nm": 2.11, "refractive_index_at_589_nm_by_polarisation": {"across c": 2.1, "along c": 2.12}, "birefringence_at_long_wavelengths": 0.01, "birefringence_at_589_nm": 0.015, "abbe_number": 14, "onset_of_direct_absorption_at_1_per_μm_eV": 3.27, "onset_above_band_gap_eV": 0.15, "onset_of_direct_absorption_at_10_per_μm_eV": 3.33, "direct_absorption_at_589_nm_per_μm": 0, "efficiency_of_an_ideal_solar_cell_0.5_μm_thick_by_direct_absorption_percent": 2.3}, "structure": {"cell": {"a": 6.12, "c": 7.11}, "sites": [["Tl", "1a", 0, 0, 0], ["Ni", "1d", "1/3", "2/3", 0.5], ["Rh", "1f", "2/3", "1/3", 0.5], ["Cl", "6l", 0.3647, 0.0073, 0.6882]], "relaxed_in": "r²SCAN+U+rVV10 (U = 2.4 eV on Ni)", "starting_structure": "a calculated one from the Alexandria database"}, "ground_state": {"method": "r²SCAN+U+rVV10", "program": "dft", "energy_above_hull_meV_per_atom": 44, "magnetic_order": "antiferromagnetic", "kind_of_order_is_decided_in_this_method": false}, "notes_on_the_results": {"notes": ["Every transition is moved up by 1.19 eV, which makes the least direct gap 3.27 eV, as in HSE06. The band gap in HSE06 is 3.12 eV, and without phonons nothing is absorbed between the two.", "The transition across r²SCAN+U+rVV10's least direct gap is forbidden or nearly so: its Kane energy 2|p|²/m is under 0.01 eV. The first transition at that point whose mean Kane energy is 1 eV or more lies 2.96 eV higher. But absorption is strong just above that gap, so the transition across the least direct gap doesn't describe the edge.", "The polarisations' onsets lie close together: their spread, from where one reaches 1 per μm to where all do, is 0.01 eV.", "Up to 10 eV, the mean ε₂, smoothed by 0.1 eV, has peaks of 1.9 at 3.5 eV, 4.3 at 5.4 eV, 4.1 at 6.3 eV and 4.5 at 7.5 eV.", "Sunlight (AM1.5G) offers 1.3 mA/cm² above the band gap of 3.12 eV, of which a film 500 nm thick on a mirror, with no reflection at its front, absorbs 0.9 by direct transitions. With only the radiative loss of a perfect absorber with that gap, a film's efficiency would be 2.3%.", "The remaining notes are on the crystal's structure and ground state.", "The magnetic order is undecided, since the lowest states are too close to rank with confidence."]}, "run_times": {"this_property": ["HSE06 single point with band energies (18 atoms, 24 k-points, bands at 9 k-points, spin-polarised): 2.5 min on 16 vCPUs (AMD EPYC).", "r²SCAN+U+rVV10 single point with independent-particle optics (18 atoms, 96 k-points, 194 bands, k·p interpolation between the k-points, spin-polarised): 2.6 min on 16 vCPUs (Intel Xeon).", "r²SCAN+U+rVV10 single point with independent-particle optics (18 atoms, 96 k-points, 1 k-point for the optics, 52 empty bands, spin-polarised): 52 s on 16 vCPUs (AMD EPYC).", "Together these used 95 vCPU-minutes."]}}